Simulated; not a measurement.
{"formula": "Sr4BiTe2Br", "space_group": "I4/mmm", "property": "refractive index and optical absorption", "method": {"name": "r²SCAN+rVV10 by independent particles, moved to HSE06's gap, without excitons, local fields, phonons or spin–orbit coupling", "program": "dft", "known_error": "In our tests on 54 crystals with direct gaps over 1.2 eV, it missed the refractive index measured below the gap by 3% on average, while Abbe numbers were about a quarter too high, and absorption near the edge was often only half the measured."}, "notes": ["If p, d or f levels of Bi and Te form a band edge, spin–orbit coupling mixes them, which can shrink the spread between polarisations.", "The onsets share the error of HSE06's gap. In our tests on 56 compounds of Tl, Pb or Bi, HSE06 without spin–orbit coupling missed the measured gap by 0.5 eV on average, and was usually too wide.", "Coordinates of k are in the reciprocal axes of the conventional cell.", "The remaining notes are on the crystal's structure and ground state.", "Without spin–orbit coupling, the gap in r²SCAN+rVV10 of a compound of Pb, Bi or Po can be far wider than the real one, as it is in PbTe and Bi₂Te₃.", "With spin–orbit coupling a gap in r²SCAN+rVV10 is usually too narrow, so it needn't be nearer the real one than the gap without."], "caution": "Some of these results are doubtful; see the notes after them.", "values": {"refractive_index_at_long_wavelengths": 2.48, "electronic_permittivity": 6.16, "refractive_index_at_589_nm": 2.85, "refractive_index_at_589_nm_by_polarisation": {"across c": 2.87, "along c": 2.81}, "birefringence_at_long_wavelengths": 0.057, "birefringence_at_589_nm": 0.063, "abbe_number": null, "onset_of_direct_absorption_at_1_per_μm_eV": 1.63, "onset_above_band_gap_eV": 0.06, "onset_of_direct_absorption_at_10_per_μm_eV": 2.45, "direct_absorption_at_589_nm_per_μm": 4.5, "efficiency_of_an_ideal_solar_cell_0.5_μm_thick_by_direct_absorption_percent": 27.8}, "structure": {"cell": {"a": 6.631, "c": 13.382}, "sites": [["Sr", "4c", 0, 0.5, 0], ["Sr", "4e", 0, 0, 0.2432], ["Bi", "2a", 0, 0, 0], ["Te", "4d", 0, 0.5, 0.25], ["Br", "2b", 0, 0, 0.5]], "relaxed_in": "r²SCAN+rVV10", "starting_structure": "a calculated one from the Alexandria database"}, "ground_state": {"method": "r²SCAN+rVV10", "program": "dft", "energy_above_hull_meV_per_atom": 20, "magnetic_order": "none"}, "notes_on_the_results": {"notes": ["Every transition is moved up by 0.32 eV, which makes the least direct gap 1.59 eV, as in HSE06. That is also its band gap, to within 0.02 eV.", "The transition across r²SCAN+rVV10's least direct gap, at the zone-boundary point k = (0, 0, 1), is allowed: its Kane energy 2|p|²/m is 1.01 eV, as a mean over polarisations (0.00 across c and 3.0 along c). Several states lie at each end, and the Kane energy is summed over those at one end.", "Some polarisation reaches 1 per μm at 1.59 eV, and at 1.89 eV all of them do, a spread of 0.30 eV. By axis, it is first reached at 1.89 eV across c and 1.59 eV along c.", "Up to 9 eV, the mean ε₂, smoothed by 0.1 eV, has peaks of 5.7 at 3.2 eV and 7.8 at 5.8 eV.", "Light of 589 nm lies above the direct gap, so the index there is the real part of a complex one, which we haven't tested and which can change fast with the wavelength. The mean index rises by 0.1304 from 656 to 486 nm, for an Abbe number of 14.2, which doesn't count, since the crystal absorbs at or near those wavelengths.", "Sunlight (AM1.5G) offers 26.5 mA/cm² above the band gap of 1.57 eV, of which a film 500 nm thick on a mirror, with no reflection at its front, absorbs 23.8. With only the radiative loss of a perfect absorber with that gap, a film's efficiency would be 27.8%.", "Spin–orbit coupling, which is left out, narrows the least direct gap by 0.45 eV, and may move the onsets by as much. The absorption at 589 nm could then be much stronger. A solar cell's efficiency could be far from this one."]}, "run_times": {"this_property": ["HSE06 single point with band energies (8 atoms, 75 k-points, bands at 2 k-points): 13 s on 16 vCPUs (AMD EPYC).", "r²SCAN+rVV10 single point with independent-particle optics (8 atoms, 75 k-points, 118 bands, k·p interpolation between the k-points): 80 s on 4 vCPUs (Intel Xeon).", "r²SCAN+rVV10 single point with independent-particle optics (8 atoms, 75 k-points, 1 k-point for the optics, 35 empty bands): 50 s on 4 vCPUs (Intel Xeon).", "Together these used 12 vCPU-minutes."]}}